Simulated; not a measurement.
{"formula": "NaScAs2O7", "space_group": "C2", "property": "phonon spectrum", "method": {"name": "harmonic phonons by finite displacements in r²SCAN", "program": "The DFT code for the forces and phonopy 4.13 for the interpolation, with our own scripts for the force constants and sums", "known_error": "In our tests of r²SCAN on insulators without moments, the highest optical frequency at Γ, without any longitudinal shift, was typically 1.3% from the measured one (91 crystals) and the entropy at 298 K 1.2% (62), with nine in ten within about 6 and 4%, but one soft polar mode was 30% too low."}, "notes": ["The force constants are from frozen waves at 9 distinct wavevectors, on a superlattice that is at least 11 Å across. One further wave was calculated apart, and the interpolation doesn't use it.", "The LO–TO splitting is from Born charges and ε∞ found by perturbation theory with r²SCAN.", "The optical frequencies at Γ are without the shift of the longitudinal modes.", "The sums over the modes are given whether or not the crystal survives to each temperature, and leave out anharmonicity and thermal expansion.", "An instability between the calculated wavevectors could be missed, as could a weak one to a uniform strain.", "The Debye temperature is that of a Debye spectrum with the same mean frequency, and can lie far from the usual one, which rests on the sound waves.", "Wavevectors q are in the reciprocal axes of the conventional cell. After ≡ comes the shortest equivalent one.", "The remaining notes are on the crystal's structure and ground state.", "The gap in r²SCAN is typically 20 to 30% too narrow, by our tests."], "caution": "Some of these results are doubtful; see the notes after them.", "values": {"has_imaginary_modes": false, "highest_frequency_cm-1": 975, "optical_frequencies_at_gamma_cm-1": [26, 110, 111, 148, 151, 188, 198, 218, 253, 259, 277, 299, 313, 320, 323, 354, 370, 382, 396, 414, 444, 469, 520, 779, 846, 851, 865, 869, 902, 918], "highest_longitudinal_frequency_at_gamma_cm-1": 974, "frequencies_at_zone_boundary_cm-1": {"q = (1/2, 1/2, 1/2)": [23, 75, 91, 99, 121, 139, 161, 170, 193, 205, 231, 240, 248, 257, 280, 292, 307, 336, 373, 379, 405, 415, 429, 439, 469, 533, 780, 852, 859, 868, 901, 907, 956], "q = (1/2, 1/2, 0)": [26, 62, 103, 116, 122, 124, 134, 170, 177, 225, 236, 239, 244, 277, 282, 311, 317, 349, 355, 368, 378, 400, 429, 465, 483, 548, 799, 848, 858, 869, 905, 910, 957], "q = (1, 0, 0) ≡ (0, 1, 0)": [28, 80, 113, 115, 135, 149, 158, 179, 192, 214, 217, 234, 265, 277, 291, 298, 307, 341, 356, 358, 390, 407, 413, 448, 463, 561, 785, 842, 867, 872, 900, 907, 973], "q = (0, 0, 1/2)": [50, 96, 104, 116, 118, 131, 169, 180, 200, 218, 225, 252, 252, 277, 280, 287, 288, 308, 372, 381, 412, 413, 415, 448, 485, 523, 788, 854, 854, 864, 904, 905, 974], "q = (1, 0, 1/2) ≡ (0, 1, 1/2)": [51, 76, 91, 115, 115, 131, 131, 162, 175, 187, 211, 254, 265, 267, 269, 288, 291, 322, 377, 390, 398, 408, 437, 441, 454, 544, 784, 844, 862, 871, 902, 905, 944]}, "dispersion_cm-1": {"(ζ, 0, 0)": {"ζ = 0": [0, 0, 0, 36, 110, 115, 147, 152, 189, 198, 224, 253, 261, 294, 299, 320, 323, 339, 354, 382, 388, 410, 414, 444, 520, 537, 817, 846, 859, 869, 898, 918, 937], "ζ = 1/2*": [32, 84, 99, 116, 122, 133, 135, 157, 173, 200, 219, 249, 263, 279, 290, 312, 321, 351, 356, 370, 374, 407, 435, 451, 475, 557, 807, 844, 861, 871, 899, 913, 950], "ζ = 1": [28, 80, 113, 115, 135, 149, 158, 179, 192, 214, 217, 234, 265, 277, 291, 298, 307, 341, 356, 358, 390, 407, 413, 448, 463, 561, 785, 842, 867, 872, 900, 907, 973]}, "(0, ζ, 0)": {"ζ = 0": [0, 0, 0, 26, 111, 111, 148, 151, 188, 211, 218, 255, 259, 277, 300, 313, 323, 350, 360, 370, 388, 396, 416, 469, 474, 539, 779, 851, 865, 866, 902, 905, 974], "ζ = 1/2*": [8, 43, 84, 94, 122, 130, 148, 160, 201, 208, 226, 244, 250, 281, 290, 310, 329, 332, 358, 361, 389, 402, 414, 462, 468, 550, 781, 848, 864, 868, 904, 906, 973], "ζ = 1": [28, 80, 113, 115, 135, 149, 158, 179, 192, 214, 217, 234, 265, 277, 291, 298, 307, 341, 356, 358, 390, 407, 413, 448, 463, 561, 785, 842, 867, 872, 900, 907, 973]}, "(0, 0, ζ)": {"ζ = 0": [0, 0, 0, 42, 110, 111, 147, 152, 189, 198, 219, 253, 269, 299, 313, 320, 323, 354, 365, 382, 394, 396, 414, 444, 474, 520, 784, 846, 864, 869, 901, 918, 965], "ζ = 1/4": [41, 69, 73, 97, 111, 124, 147, 158, 200, 204, 224, 248, 263, 281, 296, 301, 311, 345, 366, 379, 400, 404, 420, 446, 479, 522, 786, 848, 861, 867, 902, 912, 970], "ζ = 1/2": [50, 96, 104, 116, 118, 131, 169, 180, 200, 218, 225, 252, 252, 277, 280, 287, 288, 308, 372, 381, 412, 413, 415, 448, 485, 523, 788, 854, 854, 864, 904, 905, 974]}}, "density_of_states": {"bin_width_cm-1": 50, "percent_of_modes": [3, 6, 11, 8, 9, 11, 7, 8, 9, 4, 2, 1, 0, 0, 0, 3, 2, 7, 6, 2]}, "mean_frequency_cm-1": 396, "mean_frequency_by_element_cm-1": {"Na": 180, "Sc": 285, "As": 330, "O": 461}, "debye_temperature_of_the_mean_frequency_K": 759, "widest_gap_cm-1": 216, "branch_groups": [{"branches": 26, "range_cm-1": [0, 561], "kinetic_energy_percent": {"O": 57, "As": 20, "Na": 12, "Sc": 11}}, {"branches": 4, "range_cm-1": [777, 874], "kinetic_energy_percent": {"O": 83, "As": 17}}, {"branches": 3, "range_cm-1": [896, 975], "kinetic_energy_percent": {"O": 91}}], "zero_point_energy_meV_per_atom": 73.6, "vibrational_free_energy_meV_per_atom": {"50 K": 73, "100 K": 71, "200 K": 61, "298 K": 44, "600 K": -44, "1000 K": -214}, "vibrational_entropy_J_per_K_mol_atoms": {"50 K": 1.9, "100 K": 5.7, "200 K": 13.6, "298 K": 20.2, "600 K": 34.6, "1000 K": 46.6}, "isochoric_heat_capacity_J_per_K_mol_atoms": {"50 K": 3.3, "100 K": 8.1, "200 K": 14.7, "298 K": 18.2, "600 K": 22.6, "1000 K": 24.0}, "isochoric_specific_heat_at_298_K_J_per_g_K": 0.607, "mean_on_site_force_constant_N_per_m": {"Na": 60, "Sc": 254, "As": 788, "O": 279}, "rms_displacement_along_one_axis_at_298_K_Å": null, "rms_displacement_along_one_axis_at_0_K_Å": null, "rms_displacement_by_axis_at_298_K_Å": null}, "structure": {"cell": {"a": 6.959, "b": 8.74, "c": 4.828, "beta": 101.97}, "sites": [["Na", "2a", 0, 0, 0], ["Sc", "2a", 0, 0.3851, 0], ["As", "4c", 0.2143, 0.7162, 0.414], ["O", "2b", 0, 0.7925, 0.5], ["O", "4c", 0.123, 0.2051, 0.2807], ["O", "4c", 0.1685, 0.5476, 0.2535], ["O", "4c", 0.2384, 0.3531, 0.8039]], "relaxed_in": "r²SCAN", "starting_structure": "a calculated one from the Materials Project"}, "ground_state": {"method": "r²SCAN", "program": "dft", "energy_above_hull_meV_per_atom": 0, "magnetic_order": "none"}, "notes_on_the_results": {"notes": ["No mode is imaginary at the wavevectors that were calculated. Between them the interpolation dips to 15i cm⁻¹ in a few modes, which is probably its own error. Calculated directly at q = (0, 1/3, 0), where it gave 13i, the lowest mode is 12 cm⁻¹. At its other dips, calculated directly, the lowest mode is 9 cm⁻¹ at q = (1/2, 0, 3/8).", "The zone's boundary is listed only where a wave doubles the cell. The softest mode there has 42% of its kinetic energy on Na, 39% on O and 15% on As. Na moves furthest.", "The displacements are unsettled and may be far off, and the sums at 50 to 200 K are less sure than the rest, since they rest on the longest waves, which the interpolation makes too soft.", "The dispersion's lines are in the reciprocal axes of the conventional cell, and run from Γ up to the wave that doubles the primitive cell. A point with * is interpolated, which is least sure for the lowest branches, and can make a real mode imaginary. At ζ = 0 the longitudinal modes have their shift for that direction. Here the interpolation may well make the lowest modes too soft."]}, "run_times": {"this_property": ["r²SCAN single point, 39 runs (11 atoms): from 22 s (90 k-points) to 34 s (128 k-points) on 4 vCPUs (Intel Xeon), summing to 17 min.", "r²SCAN single point, 220 runs: from 7 s (22 atoms, 64 k-points) to 2.1 min (88 atoms, 15 k-points) on 16 vCPUs, summing to 1.7 h.", "r²SCAN DFPT permittivity and Born charges with their ground state (11 atoms, 75 k-points, further k-points of its own for the field's response): 12 s on 16 vCPUs (AMD EPYC).", "phonopy, phonon spectrum and thermal properties from given force constants (11 atoms): 6 s on 4 vCPUs (AMD EPYC).", "phonopy, phonon density of states from given force constants (11 atoms): 3 s on 4 vCPUs (AMD EPYC).", "phonopy, phonon dispersion from given force constants (11 atoms): 2 s on 4 vCPUs (AMD EPYC).", "Together these used 28 vCPU-hours."]}}